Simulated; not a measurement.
{"formula": "ScNiP", "space_group": "Pnma", "property": "Bader charges", "method": {"name": "r²SCAN, with Bader's analysis of the density", "program": "our DFT code", "known_error": "In our tests on over 100 crystals, our DFT code's and VASP's mean charges of an element differed by 0.01 e in the median, and by about 0.3 e at most, in perchlorates, where our DFT code's match a calculation with all the electrons."}, "notes": ["A Bader charge is not an oxidation state: in a salt it's usually smaller, and in an alloy it also counts how the atoms share the space.", "Our own script averages the atoms' charges, and gives any maximum of the density on a bond between two like atoms of a non-metal or metalloid to those atoms.", "Electrons between the atoms, as in an electride, count as an atom's unless the density has a maximum there."], "caution": "The crystal's structure or ground state is in some doubt; see the notes after the results.", "structure": {"cell": {"a": 6.326, "b": 3.73, "c": 7.034}, "sites": [["Sc", "4c", 0.0198, 0.25, 0.1857], ["Ni", "4c", 0.1401, 0.25, 0.5608], ["P", "4c", 0.2668, 0.25, 0.8825]], "relaxed_in": "r²SCAN", "starting_structure": "a calculated one from the Materials Project"}, "values": {"mean_charges_e": {"Sc": 1.57, "Ni": -0.21, "P": -1.36}, "mean_basin_volumes_Å3": {"Sc": 10.1, "Ni": 12.6, "P": 18.8}}, "ground_state": {"method": "r²SCAN", "program": "our DFT code", "energy_above_hull_meV_per_atom": 0, "magnetic_order": "none"}, "notes_on_the_results": {"notes": ["The remaining notes are on the crystal's structure and ground state.", "The ground state's bands, in r²SCAN, touch or overlap only slightly, and that functional can close a real gap."]}, "run_times": {"this_property": ["Our DFT code, r²SCAN single point with Bader charges (12 atoms, 540 k-points): 25 s on 4 vCPUs (AMD EPYC)."]}}